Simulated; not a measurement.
{"material": "amorphous Al₄₁Sr₂₃Lu₁₉Hf₁₇ oxynitride with 35% N", "family": "amorphous high-κ oxides", "design": {"base": "Al", "second": "Sr", "second_percent": 23, "third": "Lu", "third_percent": 19, "fourth": "Hf", "fourth_percent": 17, "nitrogen": 35}, "nominal_atomic_percent": {"Al": 18.21, "Hf": 7.55, "Lu": 8.44, "N": 19.45, "O": 36.12, "Sr": 10.22}, "method": "The learned potential PET-MAD-S 1.6 cooled 6 melts of about 100 atoms (starting temperature 4000 to 4400 K) at 88 to 97 K/ps, with its pressure corrected to DFT's, to 45% of their starting temperature, and then to 300 K in a few ps. r²SCAN+rVV10 then relaxed each glass's atoms and volume at 0 K. Springs kept the hot anions from pairing. So fast a quench leaves more disorder than a real glass has, and the composition may really crystallise or unmix. VASP then calculated the cells in r²SCAN+rVV10 at one k-point, without spin. A cell counts as relaxed if no force is over 0.15 eV/Å. A learned potential proposes how the ions follow a strain or a field, and directions in which it slides are pinned. That can leave one cell's modulus a fifth too high. The moduli are Voigt's averages, an upper bound. Neighbours are counted within 1.32 times the cation's usual distance to its three nearest anions, and their means are over the cations. The mean bond length averages each kind of bond's median. The formation energy is from the elements' crystals and molecules, whose runs had their own cutoff and k-meshes, with no correction. The electrons' responses are plain r²SCAN's. The spectrum is of independent electrons on a finer mesh, with the empty bands raised by HSE06's shift. Tauc's line is fitted where α is 30,000 to 200,000 per cm, and no gap is given where it ends well below the cells' lowest transitions. The index is at 633 nm, from ε∞ in a finite field, with that spectrum's dispersion.", "check_against_measurements": {"summary": "Against measurements on dense films and bulk glasses of oxides and oxynitrides, this method's mean error, and its root-mean-square error in a change, were: density 1% low and 5% (45 cases); Young's modulus 18% low and 21% (29 cases); index 1% high and 3% (34 cases); dielectric constant κ 3% low and 37% (76 cases); Tauc gap 13% low and 23% (31 cases, and 1 with no value). Over amorphous materials of all sorts, they were 1% high and 2% for 50 bond lengths, and 1% high and 13% for 53 coordination numbers. No formation energy or thermal conductivity was compared.", "properties": {"density": {"bar": "met", "least_change_taken_as_resolved": "12%"}, "Young's modulus": {"bar": "missed, with an error in a change of 21% (23% among films), against a bar of 11% and 64% for predicting no change", "least_change_taken_as_resolved": "26%"}, "refractive index": {"bar": "missed, with an error in a change of 4.1% among films, against a bar of 3.5% and 19% for predicting no change", "least_change_taken_as_resolved": "7%"}, "dielectric constant κ": {"bar": "missed, with an error in a change of 37% (45% among films), against a bar of 15% and 90% for predicting no change", "least_change_taken_as_resolved": "57%"}, "Tauc gap": {"bar": "missed, with an error in a change of 23%, against a bar of 9% and 39% for predicting no change", "least_change_taken_as_resolved": "26%"}, "mean bond length": {"bar": "missed, with an error in a change of 2.7% among films, against a bar of 2% and 22% for predicting no change", "least_change_taken_as_resolved": "4%"}, "mean coordination number": {"bar": "missed, with an error in a change of 13% (15% among films), against a bar of 10% and 69% for predicting no change", "least_change_taken_as_resolved": "17%"}}}, "density_g_per_cm3": {"mean": 5.944, "standard_error": 0.03, "cells": 6}, "youngs_modulus_gpa": {"mean": 111.336, "standard_error": 4.207, "cells": 6}, "refractive_index": {"mean": 2.012, "standard_error": 0.002, "cells": 4}, "static_dielectric_constant": {"mean": 13.283, "standard_error": 0.599, "cells": 4}, "tauc_gap_ev": {"mean": 4.007, "standard_error": 0.078, "cells": 4}, "mean_coordination": {"mean": 5.075, "standard_error": 0.042, "cells": 6}, "mean_bond_length_angstrom": {"mean": 2.194, "standard_error": 0.015, "cells": 6}, "formation_energy_ev_per_atom": {"mean": -2.688, "standard_error": 0.006, "cells": 6}, "reuss_lower_bound_on_youngs_modulus_gpa": 104.528, "neighbours": {"Al": {"N": {"number": 1.789, "median_distance_angstrom": 1.865}, "O": {"number": 2.303, "median_distance_angstrom": 1.798}}, "Hf": {"N": {"number": 2.267, "median_distance_angstrom": 2.096}, "O": {"number": 2.889, "median_distance_angstrom": 2.1}}, "Lu": {"N": {"number": 1.922, "median_distance_angstrom": 2.263}, "O": {"number": 3.431, "median_distance_angstrom": 2.226}}, "N": {"Al": {"number": 1.681, "median_distance_angstrom": 1.865}, "Hf": {"number": 0.879, "median_distance_angstrom": 2.096}, "Lu": {"number": 0.845, "median_distance_angstrom": 2.263}, "Sr": {"number": 0.922, "median_distance_angstrom": 2.808}}, "O": {"Al": {"number": 1.157, "median_distance_angstrom": 1.798}, "Hf": {"number": 0.599, "median_distance_angstrom": 2.1}, "Lu": {"number": 0.806, "median_distance_angstrom": 2.226}, "Sr": {"number": 1.346, "median_distance_angstrom": 2.564}}, "Sr": {"N": {"number": 1.754, "median_distance_angstrom": 2.808}, "O": {"number": 4.787, "median_distance_angstrom": 2.564}}}, "spectrum": {"note": "Near and below the gap it includes the defect states that so fast a quench leaves.", "photon_energy_ev": [3.0, 3.5, 4.0, 4.5, 5.0, 5.5, 6.0, 6.5, 7.0], "epsilon_2": [0.0, 0.014, 0.084, 0.266, 0.93, 1.675, 2.559, 3.242, 3.744]}, "notes_on_the_results": {"remarks": ["HSE06's highest filled and lowest empty levels at Γ, which may be a defect's, lie 3.29, 3.70, 3.18, 3.35 eV apart in the cells. It puts the six levels on each side of the gap 0.87 eV further apart, on average, than r²SCAN does.", "Tauc's line is fitted to the cells' mean r²SCAN spectrum of independent electrons, raised by that much, where α is 30,000 to 200,000 cm⁻¹. α first reaches 10,000 cm⁻¹ at 4.10 eV and 100,000 cm⁻¹ at 5.05 eV.", "The cells' own indices are 2.010, 2.014, 2.016, 2.008, and those cells' mean density is 5.966 g/cm³."]}, "run_times": ["melt and quench on the learned potential PET-MAD-S 1.6 (with VASP's single points, to correct its pressure), 6 runs (97 to 104 atoms): 8,535 to 11,217 s each on 4 vCPUs (AMD EPYC).", "r²SCAN+rVV10 relaxation in VASP, 6 runs (97 to 104 atoms): 1,278 to 5,784 s each on 16 vCPUs (AMD EPYC, Intel Xeon).", "r²SCAN response to a field in VASP, 4 runs (99 to 104 atoms): 1,609 to 2,867 s each on 16 vCPUs (AMD EPYC, Intel Xeon).", "r²SCAN+rVV10 force constants in VASP, 4 runs (99 to 104 atoms): 974 to 1,330 s each on 16 vCPUs (AMD EPYC).", "r²SCAN+rVV10 elastic constants in VASP, 6 runs (97 to 104 atoms): 1,263 to 3,114 s each on 16 vCPUs (AMD EPYC, Intel Xeon).", "HSE06 levels in VASP, 4 runs (99 to 104 atoms): 453 to 728 s each on 16 vCPUs (AMD EPYC).", "r²SCAN optical spectrum in VASP, 4 runs (99 to 104 atoms): 975 to 1,213 s each on 16 vCPUs (AMD EPYC, Intel Xeon)."]}